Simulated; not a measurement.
{"formula": "MgZnSe2", "space_group": "Pmn2_1", "property": "infrared spectrum", "method": {"name": "r²SCAN+rVV10, from the harmonic vibrations at Γ and the Born charges, with the response to a field in r²SCAN", "program": "dft", "known_error": "In our tests of r²SCAN on 200 measured infrared and Raman lines of 41 crystals, half of the frequencies were within 1.6% and nine in ten within 7%, soft ones worst, but no intensity was compared with a measurement."}, "notes": ["By symmetry, the optical modes are 4A2, seen in Raman spectra alone; and 7A1 + 3B1 + 7B2, seen in both Raman and infrared spectra.", "Only a few kinds of bond are examined in naming a mode's motion, so it may also stretch others.", "The lines are at their harmonic, transverse frequencies. Stability away from Γ wasn't calculated. Intensities are areas, averaged over directions and for a mole of the formula as it's written. A relative one has the largest as 100, and is null where symmetry forbids the line. Brackets give the direction of the field that is absorbed. Only the main shares of the kinetic energy are given.", "The remaining notes are on the crystal's structure and ground state.", "The gap in r²SCAN+rVV10 is typically 20 to 30% too narrow, by our tests."], "caution": "Some of these results are doubtful; see the notes after them.", "structure": {"cell": {"a": 4.08, "b": 8.203, "c": 5.783}, "sites": [["Mg", "2a", 0, 0.1315, 0], ["Zn", "2a", 0, 0.6188, 0.004], ["Se", "2a", 0, 0.3832, 0.264], ["Se", "2a", 0, 0.8679, 0.2374]], "relaxed_in": "r²SCAN+rVV10", "starting_structure": "a calculated one from the Alexandria database"}, "values": {"infrared_active_lines": 17, "strongest_line_cm-1": 289, "its_intensity_km_per_mol": 202, "total_intensity_km_per_mol": 919, "highest_polar_longitudinal_frequency_cm-1": 331, "lines": [{"frequency_cm-1": 61, "symmetry": "B1 (∥ a)", "relative_intensity": 0, "raman_active": true, "kinetic_energy": "Se 64%, Zn 22%"}, {"frequency_cm-1": 61, "symmetry": "A2", "relative_intensity": null, "raman_active": true, "kinetic_energy": "Se 57%, Zn 34%"}, {"frequency_cm-1": 73, "symmetry": "A2", "relative_intensity": null, "raman_active": true, "kinetic_energy": "Se 60%, Zn 25%, Mg 15%"}, {"frequency_cm-1": 74, "symmetry": "A1 (∥ c)", "relative_intensity": 0, "raman_active": true, "kinetic_energy": "Se 52%, Zn 38%"}, {"frequency_cm-1": 93, "symmetry": "A1 (∥ c)", "relative_intensity": 1, "raman_active": true, "kinetic_energy": "Se 58%, Zn 29%"}, {"frequency_cm-1": 95, "symmetry": "B2 (∥ b)", "relative_intensity": 0, "raman_active": true, "kinetic_energy": "Se 54%, Zn 34%"}, {"frequency_cm-1": 146, "symmetry": "B2 (∥ b)", "relative_intensity": 0, "raman_active": true, "kinetic_energy": "Se 72%, Zn 23%"}, {"frequency_cm-1": 146, "symmetry": "A1 (∥ c)", "relative_intensity": 0, "raman_active": true, "kinetic_energy": "Se 76%, Zn 17%"}, {"frequency_cm-1": 185, "symmetry": "B2 (∥ b)", "relative_intensity": 2, "raman_active": true, "kinetic_energy": "Se 95%"}, {"frequency_cm-1": 195, "symmetry": "B1 (∥ a)", "relative_intensity": 58, "raman_active": true, "kinetic_energy": "Zn 51%, Se 49%", "motion": "stretches Zn–Se"}, {"frequency_cm-1": 200, "symmetry": "A2", "relative_intensity": null, "raman_active": true, "kinetic_energy": "Se 60%, Zn 40%", "motion": "stretches Zn–Se"}, {"frequency_cm-1": 204, "symmetry": "B2 (∥ b)", "relative_intensity": 45, "raman_active": true, "kinetic_energy": "Zn 50%, Se 50%", "motion": "stretches Zn–Se"}, {"frequency_cm-1": 210, "symmetry": "A1 (∥ c)", "relative_intensity": 2, "raman_active": true, "kinetic_energy": "Se 57%, Zn 43%", "motion": "stretches Zn–Se"}, {"frequency_cm-1": 212, "symmetry": "B2 (∥ b)", "relative_intensity": 6, "raman_active": true, "kinetic_energy": "Zn 60%, Se 39%", "motion": "stretches Zn–Se"}, {"frequency_cm-1": 212, "symmetry": "A1 (∥ c)", "relative_intensity": 57, "raman_active": true, "kinetic_energy": "Se 54%, Zn 45%", "motion": "stretches Zn–Se"}, {"frequency_cm-1": 280, "symmetry": "A1 (∥ c)", "relative_intensity": 17, "raman_active": true, "kinetic_energy": "Mg 79%, Se 21%", "motion": "stretches Mg–Se"}, {"frequency_cm-1": 284, "symmetry": "A2", "relative_intensity": null, "raman_active": true, "kinetic_energy": "Mg 76%, Se 24%", "motion": "stretches Mg–Se"}, {"frequency_cm-1": 286, "symmetry": "B1 (∥ a)", "relative_intensity": 89, "raman_active": true, "kinetic_energy": "Mg 76%, Se 24%", "motion": "stretches Mg–Se"}, {"frequency_cm-1": 289, "symmetry": "B2 (∥ b)", "relative_intensity": 100, "raman_active": true, "kinetic_energy": "Mg 81%, Se 18%", "motion": "stretches Mg–Se"}, {"frequency_cm-1": 297, "symmetry": "A1 (∥ c)", "relative_intensity": 75, "raman_active": true, "kinetic_energy": "Mg 81%, Se 18%", "motion": "stretches Mg–Se"}, {"frequency_cm-1": 313, "symmetry": "B2 (∥ b)", "relative_intensity": 3, "raman_active": true, "kinetic_energy": "Mg 90%", "motion": "stretches Mg–Se"}]}, "ground_state": {"method": "r²SCAN+rVV10", "program": "dft", "energy_above_hull_meV_per_atom": 25, "magnetic_order": "none"}, "notes_on_the_results": {"notes": ["The second strongest line, at 286 cm⁻¹, is 89% as strong as the strongest, so a small error could make them change places.", "The Born charges, as means over directions and each element's atoms, are 1.93 for Mg, 2.01 for Zn and −1.97 for Se."]}, "run_times": {"this_property": ["r²SCAN+rVV10 finite-difference Γ-point phonons with their ground state (8 atoms, 80 k-points): 2.3 min on 16 vCPUs (Intel Xeon).", "r²SCAN DFPT permittivity and Born charges with their ground state (8 atoms, 80 k-points, 350-point k-mesh for the density and further k-points of its own for the field's response): 69 s on 16 vCPUs (Intel Xeon).", "Together these used 55 vCPU-minutes."]}}